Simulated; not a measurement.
{"formula": "VPdGa2", "space_group": "P4/mmm", "property": "electric field gradients and quadrupole couplings", "method": {"name": "r²SCAN", "program": "our DFT code", "known_error": "In our tests on 74 crystals, none a known magnet or with a U, 83 quadrupole couplings lay typically 10% from the measured ones, but small ones can be far off, and in four salts with nearly degenerate d orbitals Fe's Mössbauer splittings were mostly 1.6 to 3 times too large."}, "notes": ["The gradients are for atoms at rest. Vzz is the tensor's principal value of largest size. A coupling is the size of eQVzz/h, for the isotope's tabulated quadrupole moment Q (Stone, IAEA, INDC(NDS)-0833, 2021).", "The gradient at Pd is what is left of large parts that cancel. In our repeats of gradients over 0.3 × 10²¹ V/m² that passed our other checks, our DFT code's and VASP's sizes differed by over a quarter at 3 of 36 sites of Pd and 12 of 55 of Pt.", "The gradients are those of the magnetic state, whose order, uneven filling of the orbitals or slight distortion can give a site a gradient or an asymmetry that the structure's symmetry forbids. Where it makes a site's atoms differ, the largest is given. An NQR line leaves out the hyperfine field of that order, which would split it.", "The remaining notes are on the crystal's structure and ground state.", "r²SCAN can give a metal moments that are too large, or that the real one lacks, and can choose the wrong order."], "caution": "Some of these results are doubtful; see the notes after them.", "structure": {"cell": {"a": 2.772, "c": 7.483}, "sites": [["V", "1a", 0, 0, 0], ["Pd", "1b", 0, 0, 0.5], ["Ga", "2h", 0.5, 0.5, 0.2558]], "relaxed_in": "r²SCAN", "starting_structure": "a calculated one from the Alexandria database"}, "values": {"sites": {"V": {"Vzz_1e21_V_per_m2": 0.51, "asymmetry": 0.0, "isotope": "51V", "quadrupole_coupling_size_MHz": 0.641, "highest_NQR_line_MHz": 0.137}, "Pd": {"Vzz_1e21_V_per_m2": 6.94, "asymmetry": 0.0, "isotope": "105Pd", "quadrupole_coupling_size_MHz": 111, "highest_NQR_line_MHz": 33.2}, "Ga": {"Vzz_1e21_V_per_m2": -5.04, "asymmetry": 0.0, "Vzz_axis": "along c", "isotope": "69Ga", "quadrupole_coupling_size_MHz": 20.8, "highest_NQR_line_MHz": 10.4}}}, "ground_state": {"method": "r²SCAN", "program": "our DFT code", "energy_above_hull_meV_per_atom": 72, "magnetic_order": "antiferromagnetic"}, "notes_on_the_results": {"notes": ["By Löwdin's projections, Ga's p orbital along the axis of Vzz holds 0.90 electrons, and the two across it 0.74 each on average. These counts move charge from anions to cations, so they compare only between sites with like neighbours, and to about 0.03 electron. In our tests an imbalance of under 0.2 electron followed the gradient poorly.", "At V and Pd, a coarser mesh of k-points may change the gradient by up to a quarter, or by 0.04 × 10²¹ V/m² where it is small."]}, "run_times": {"this_property": ["Our DFT code, r²SCAN single point with electric field gradients, 2 runs (8 atoms, spin-polarised): 27 s (1,536 k-points) and 56 s (3,388 k-points) on 16 vCPUs (Intel Xeon).", "Our DFT code, r²SCAN single point (8 atoms, 810 k-points, spin-polarised): 64 s on 4 vCPUs (Intel Xeon).", "Together these used 26 vCPU-minutes."]}}